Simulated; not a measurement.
{"formula": "Ba6PtIn2", "space_group": "P2_1/c", "property": "magnetic ground state among collinear orders", "method": {"name": "r²SCAN", "program": "dft", "known_error": "On metals with no moment on V to Ni or in an f shell in our tests, it told rightly whether a magnet has a net moment or is an antiferromagnet in 4 of 7, gave moments to 7 of 18 that have no magnetic order, and made weak magnets' moments several times too large. Its competing phases and elements may have used any of our builds. Put on one zero, their energies agreed within 0.13 meV per atom in nine of ten, but about one magnetic run in fifty ended in another state."}, "notes": ["The moments are spins alone, and a site's is that within a sphere whose radius is about 0.4 of its atom's shortest bond.", "A label such as Ba1 counts that element's sites, in the structure's order.", "The values with spin–orbit coupling rest on a further run, with no atom moved and the spins started along c. All the others leave it out.", "r²SCAN can give a metal moments that are too large, or that the real one lacks, and can choose the wrong order."], "caution": "Some of these results are doubtful; see the notes after them.", "values": {"magnetic_order": "ferromagnetic", "kind_of_order_is_decided_in_this_method": true, "net_moment_μB_per_formula_unit": 2.01, "magnetisation_T": 0.055, "site_moments_μB": {"Ba1": 0.04, "Ba2": 0.03, "Ba3": 0.04, "Pt": 0.03, "In": 0.31}, "spin_polarisation_at_fermi_level_percent": -94, "with_spin_orbit": {"sizes_of_spin_moments_μB": {"In": 0.32}, "net_spin_moment_μB_per_formula_unit": 2.04}, "without_it_on_the_same_k_points": {"sizes_of_spin_moments_μB": {"In": 0.31}, "net_spin_moment_μB_per_formula_unit": 2.05}, "list_of_orders": [{"order": "parallel spins", "energy_meV_per_magnetic_atom": 0}, {"order": "parallel spins with another filling of the orbitals", "energy_meV_per_magnetic_atom": 10.6}, {"order": "spins opposed in all of the In–In pairs at 5.71 Å, all at 6.13 Å and none at 6.22 Å (0.2 μB on In)", "energy_meV_per_magnetic_atom": 27}, {"order": "spins opposed in half of the In–In pairs at 5.71 Å, none at 6.13 Å and all at 6.22 Å (0.2 μB on only half of the In)", "energy_meV_per_magnetic_atom": 29}]}, "structure": {"cell": {"a": 8.062, "b": 9.066, "c": 14.201, "beta": 124.18}, "sites": [["Ba", "4e", 0.1113, 0.1926, 0.4415], ["Ba", "4e", 0.2633, 0.6724, 0.4439], ["Ba", "4e", 0.3606, 0.029, 0.2504], ["Pt", "2a", 0, 0, 0], ["In", "4e", 0.2132, 0.1004, 0.7481]], "relaxed_in": "r²SCAN", "starting_structure": "a calculated one from the Alexandria database"}, "ground_state": {"method": "r²SCAN", "program": "dft", "energy_above_hull_meV_per_atom": 31}, "notes_on_the_results": {"notes": ["By their coarse meshes of k-points, the list's energies can be several meV off.", "The polarisation is averaged over about 0.1 eV, and is negative since it favours the minority spin.", "This is the lowest state found from 13 collinear starts. The list's distances and energies, per In, are from rougher runs with fewer k-points, on the structure relaxed from parallel spins. With the two compared states relaxed and with the full k-points, the best other state lies 27 meV per In higher. The list leaves out further states, from +10.8 up.", "It isn't a half-metal: the majority spin has a gap of 0.06 eV, but the Fermi level lies 0.05 eV above it."]}}